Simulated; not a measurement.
{"formula": "BaPdGe3", "space_group": "I4mm", "property": "electron–phonon coupling and superconductivity", "method": {"name": "Harmonic phonons and their coupling to the electrons by linear response in r²SCAN, without spin–orbit coupling, and then the isotropic Eliashberg equations, with an assumed μ* of 0.13, the conventional value (arXiv:cond-mat/9604124), which we take at the phonons' root mean square energy", "program": "dft", "known_error": "In our tests on 39 superconductors it gave 0.3 to 5.5 times the measured transition temperature, and typically 1.3 times, on 20 its λ was typically 1.5 times the value inferred from experiment, and a few metals that hardly superconduct, or don't, got transitions of up to 12 K."}, "notes": ["The mesh of phonons stands for a supercell 13 Å wide. The electrons' smearing of 0.4 eV, with which the phonons were calculated, can hide a weak charge-density wave. For the sums over the Fermi surface, the phonons and their coupling were interpolated onto a much denser mesh.", "Our own script gets the gap at 0 K, which is Δ and not 2Δ, from the isotropic transition by Mitrović's fit, the coherence length from that gap, and the penetration depth from λ and the plasma energy, as means over directions for a crystal without defects."], "caution": "Some of these results are doubtful; see the notes after them.", "values": {"electron_phonon_coupling_lambda": 0.47, "lambda_by_the_element_that_moves": {"Ba": 0.1, "Pd": 0.08, "Ge": 0.29}, "three_lowest_branches_share_of_lambda_percent": 27, "most_strongly_coupled_share_of_the_zone_that_gives_half_of_lambda_percent": 42, "superconducting_temperature_K": 0.76, "superconducting_temperature_at_other_mu_star_K": {"0.10": 1.4, "0.16": 0.35}, "superconducting_temperature_anisotropic_K": 0.8, "superconducting_temperature_by_mcmillans_formula_K": 0.86, "superconducting_temperature_by_allen_and_dynes_formula_K": 0.88, "superconducting_gap_meV": 0.12, "london_penetration_depth_nm": 48, "coherence_length_nm": 960, "sommerfeld_coefficient_with_phonon_enhancement_mJ_per_K2_per_mol_of_formula_units": 5.8, "states_of_both_spins_at_fermi_level_per_eV_per_atom": 0.34, "plasma_energy_eV": 5.0, "root_mean_square_fermi_speed_1e6_m_per_s": 0.78, "coupling_weighted_logarithmic_mean_phonon_energy_meV": 13, "coupling_weighted_root_mean_square_phonon_energy_meV": 15, "lambda_times_mean_square_phonon_energy_meV2": 110, "phonon_energy_below_which_half_of_lambda_lies_meV": 14, "highest_phonon_energy_meV": 26}, "structure": {"cell": {"a": 4.574, "c": 10.424}, "sites": [["Ba", "2a", 0, 0, 0], ["Pd", "2a", 0, 0, 0.3529], ["Ge", "2a", 0, 0, 0.6038], ["Ge", "4b", 0, 0.5, 0.2465]], "relaxed_in": "r²SCAN", "starting_structure": "a calculated one from the Materials Project"}, "ground_state": {"method": "r²SCAN", "program": "dft", "energy_above_hull_meV_per_atom": 0, "magnetic_order": "none"}, "notes_on_the_results": {"notes": ["The anisotropic transition temperature is from equations that let the gap vary over the Fermi surface, and follow the density of states away from the Fermi level. At a quarter of that temperature, the middle 90% of the states at the Fermi level have gaps of 0.102 to 0.142 meV, a spread of 33% of their mean. With a transition under 1 K, that spread is unsure, and isn't among the values.", "With an eighth of the points on the mesh for the Fermi surface, λ comes out 3% higher, and the transition 0.1 K higher. The full mesh's density of states is within 3% of the converged one. The phonons' own mesh wasn't refined. At q = (0.5, 0, 0.5) in the reciprocal axes of the cell that is given, where a distortion would double the primitive cell, the phonons are merely interpolated, so an instability there could be missed."]}, "run_times": {"this_property": ["r²SCAN single point, 2 runs (5 atoms): 4 s (75 k-points) and 14 s (864 k-points) on 4 vCPUs (AMD EPYC).", "r²SCAN relaxation (5 atoms, 400 k-points, 3 steps): 14 s on 4 vCPUs (AMD EPYC).", "r²SCAN DFPT electron–phonon coupling with its ground state, Boltzmann resistivity and Eliashberg equations (5 atoms, 432 k-points, 16-point q-mesh, 8,192-point fine k- and q-mesh): 27 min on 60 vCPUs (Intel Xeon).", "Together these used 27 vCPU-hours."]}}